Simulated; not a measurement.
{"formula": "LuMnO3", "space_group": "P6_3cm", "property": "relaxed structure and ground state", "method": {"name": "r²SCAN+D3", "program": "dft", "in_general": "The crystal is relaxed with density functional theory in a plane-wave PAW code, using r²SCAN+D3, with spin. That is r²SCAN, a meta-GGA functional, with the D3(BJ) correction for dispersion forces. DFT starts from a learned potential's guess (PET-MAD or PET-OMat) where that lies near the starting structure, and from the starting structure too where the guess goes far. A few collinear magnetic orders are tried wherever a moment survives, and the relaxation keeps the starting symmetry unless such an order lowers it. All this is at 0 K, for perfectly ordered crystals, without zero-point energy, spin–orbit coupling or a Hubbard U. D3 adds an attraction between pairs of atoms, whose strength goes by their elements and their numbers of neighbours. It is used with Becke–Johnson damping and without its three-body term. D4 has one, but its pair terms differ too, since they depend on charges and have other fitted numbers. In the binding between layers, chains or molecules, that difference outweighed the triples in about half of 38 crystals that we compared. For some elements the pairs' strength can change abruptly with the number of neighbours, which put steps of up to 75 meV per atom in the energies of their measured crystals as we scaled the cells. Such steps turned up with Cr, Mn, Fe, Co, Ni, Ge, Mo, Tc, Ru, Pd, In, Sn, W, Re, Tl and Pb, though seldom with some of them."}, "notes": ["The dispersion term of r²SCAN+D3 can change abruptly with an atom's number of neighbours. As we scaled measured crystals' cells, this put steps of up to 75 meV per atom in the energies of some with Mn. We didn't check this crystal or its elements' references for such a step. One could make its cell and energy wrong."], "values": {"volume_Å3_per_atom": 11.77, "density_g_per_cm3": 7.84, "formation_energy_eV_per_atom": -3.063, "band_gap_eV": 1.01, "least_direct_gap_eV": 1.01, "magnetic_order": "ferrimagnetic", "net_spin_moment_μB_per_formula_unit": 1.33, "largest_atomic_spin_moment_μB": 3.16}, "structure": {"cell": {"a": 5.988, "c": 11.372}, "sites": [["Lu", "2a", 0, 0, 0], ["Lu", "4b", "1/3", "2/3", 0.0475], ["Mn", "6c", 0.3336, 0, 0.2771], ["O", "2a", 0, 0, 0.3022], ["O", "4b", "1/3", "2/3", 0.2559], ["O", "6c", 0.3032, 0, 0.1131], ["O", "6c", 0.363, 0, 0.4407]], "relaxed_in": "r²SCAN+D3", "starting_structure": "a measured one from the Crystallography Open Database", "before_relaxation": {"space_group": "P6_3cm", "cell": {"a": 6.038, "c": 11.361}, "sites": [["Lu", "2a", 0, 0, 0], ["Lu", "4b", "1/3", "2/3", 0.0436], ["Mn", "6c", 0.3355, 0, 0.2747], ["O", "2a", 0, 0, 0.3024], ["O", "4b", "1/3", "2/3", 0.2549], ["O", "6c", 0.307, 0, 0.1097], ["O", "6c", 0.3614, 0, 0.4377]]}}, "measured": ["Measured at 293 K: a = 6.038 Å and c = 11.361 Å (Acta Crystallographica E, 2001; COD 2200582). The relaxed volume is 1.6% smaller. In the measured cell, the relaxed fractional coordinates put every atom within 0.03 Å of its measured place."], "notes_on_the_results": {"notes": ["Relaxed LuMnO₃: space group P6_3cm, 30 atoms in the primitive cell, 11.77 Å³ per atom, 7.84 g/cm³", "Neighbours: Lu1 and Lu2 have 7 O at 2.22 to 2.37 Å. Mn has 5 O (2 at 1.87, 2 at 2.01 and 1 at 2.02 Å) [MnO₅ trigonal bipyramid]. O1 and O2 have 3 Mn at 2.01 to 2.02 Å and 1 Lu at 2.25 to 2.37 Å. O3 and O4 have 1 Mn at 1.87 Å and 3 Lu at 2.22 to 2.28 Å. The shortest Lu–Mn distance is 3.23 Å, Mn–Mn 3.46 Å and Lu–Lu 3.46 Å.", "Formation energy: −3.063 eV per atom, from hcp Lu (space group P6_3/mmc, ferromagnetic in r²SCAN+D3, unlike the real metal; the moments lower it by about 25 meV per atom), antiferromagnetic δ-Mn (space group Im-3m, not its usual form) and O₂ molecules.", "Magnetism: ferrimagnetic, with a net moment of 1.33 μB per formula unit (μ₀M = 0.264 T). Spins are opposed in 2/3 of the Mn–Mn pairs at 3.46 Å. The moments within atomic spheres, whose radii are about 0.4 of each atom's shortest bond and so grow with it, are Mn 3.16 and −3.08 μB.", "This is the lowest state found from 13 collinear starts. On the structure relaxed from parallel spins, rougher runs with fewer k-points give the states these energies in meV per Mn, by the share of Mn–Mn pairs that are opposed: this order (2/3 at 3.48 Å and 2/9 at 6.02 Å), −59; 2/3 at 3.48 Å and 28% at 6.02 Å, −58; 2/3 at 3.48 Å and 2/3 at 6.02 Å, −55; 4/9 at 3.48 Å and 4/9 at 6.02 Å, −36; parallel, 0. With each relaxed and with the full k-points, this state lies 62 meV per Mn below parallel spins. The list leaves out further states, from −35 up. In the list, the state at 0 is a metal.", "Band gap (r²SCAN+D3): 1.01 eV, direct, at Γ. Both edges belong to the majority spin."], "on_the_method": {"caveats": ["Its ground state is ferrimagnetic by opposed spins, unequal in size or number, on sites that are all alike in the starting structure."]}}, "run_times": {"this_calculation": ["r²SCAN+D3 single point (30 atoms, 32 k-points, spin-polarised): 31 s on 4 vCPUs (AMD EPYC).", "r²SCAN+D3 single point, 19 runs (spin-polarised): from 14 s (30 atoms, 75 k-points, light settings) to 4.5 min (60 atoms, 72 k-points) on 16 vCPUs, summing to 16 min.", "r²SCAN+D3 relaxation, 3 runs (spin-polarised, 5 steps): from 42 s (30 atoms, 144 k-points) to 69 s (60 atoms, 45 k-points) on 16 vCPUs (AMD EPYC), summing to 2.5 min.", "r²SCAN+D3 single point with band energies, 2 runs (30 atoms, 144 k-points, spin-polarised): 2.1 min (bands at 57 k-points) and 2.1 min (bands at 4 k-points) on 16 vCPUs (Intel Xeon).", "s-dftd3, D3 dispersion energies at several volumes (30 atoms): 1 s on 4 vCPUs (AMD EPYC).", "Together these used 6.1 vCPU-hours."]}}